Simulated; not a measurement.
{"formula": "Rb2TlNpO6", "space_group": "I4/mmm", "property": "refractive index and optical absorption", "method": {"name": "r²SCAN with spin–orbit coupling, by independent particles, with the shift that would give HSE06's gap without the coupling, and without excitons, local fields or phonons", "program": "dft", "known_error": "In our tests it missed 15 measured gaps of compounds of Tl, Pb or Bi by 0.4 eV on average, mostly too low, and eight refractive indices were 4% too high."}, "notes": ["Each transition is smeared by 0.1 eV, which limits how well an onset is placed.", "The remaining notes are on the crystal's structure and ground state.", "Where empty 5f levels set the gap, that in r²SCAN can be far narrower than a hybrid functional's, and we haven't tested it against measurement.", "With spin–orbit coupling a gap in r²SCAN is usually too narrow, so it needn't be nearer the real one than the gap without."], "caution": "Some of these results are doubtful; see the notes after them.", "structure": {"cell": {"a": 6.267, "c": 8.446}, "sites": [["Rb", "4d", 0, 0.5, 0.25], ["Tl", "2a", 0, 0, 0], ["Np", "2b", 0, 0, 0.5], ["O", "4e", 0, 0, 0.2386], ["O", "8h", 0.2827, 0.2827, 0]], "relaxed_in": "r²SCAN", "starting_structure": "a calculated one from the Alexandria database"}, "values": {"refractive_index_at_long_wavelengths": 2.06, "electronic_permittivity": 4.23, "refractive_index_at_589_nm": 2.14, "refractive_index_at_589_nm_by_polarisation": {"across c": 2.11, "along c": 2.19}, "birefringence_at_long_wavelengths": 0.059, "birefringence_at_589_nm": 0.084, "abbe_number": null, "onset_of_direct_absorption_at_1_per_μm_eV": 3.16, "onset_above_band_gap_eV": 0.48, "onset_of_direct_absorption_at_10_per_μm_eV": 4.02, "direct_absorption_at_589_nm_per_μm": 0, "efficiency_of_an_ideal_solar_cell_0.5_μm_thick_by_direct_absorption_percent": 4.8}, "ground_state": {"method": "r²SCAN", "program": "dft", "energy_above_hull_meV_per_atom": 40, "magnetic_order": "none"}, "notes_on_the_results": {"notes": ["Every transition is moved up by 1.73 eV, which without the coupling would make the least direct gap 3.05 eV, as in HSE06. The coupling narrows r²SCAN's least direct gap by 0.32 eV, to 0.99 eV, which the shift makes 2.72 eV. It narrows r²SCAN's band gap by 0.35 eV, and the same change turns the 3.04 eV in HSE06 into 2.68 eV.", "Direct absorption that is under 1 per μm, but can still matter in a thick piece, begins at the least direct gap of 2.72 eV.", "Some polarisation reaches 1 per μm at 2.84 eV, but from 2.89 to 3.11 eV none does, and only at 3.18 eV do they all. By axis, it is first reached at 2.84 eV across c and 3.12 eV along c. In between, the strongest absorption falls back to 0.73 per μm, at 3.04 eV.", "Up to 10 eV, the mean ε₂, smoothed by 0.1 eV, has peaks of 3.7 at 4.8 eV and 6.6 at 7.3 eV.", "The mean index rises by 0.0715 from 656 to 486 nm, for an Abbe number of 15.9, which doesn't count, since the crystal absorbs at or near those wavelengths.", "Sunlight (AM1.5G) offers 4.2 mA/cm² above the band gap of 2.68 eV, of which a film 500 nm thick on a mirror, with no reflection at its front, absorbs 2.2. With only the radiative loss of a perfect absorber with that gap, a film's efficiency would be 4.8%. That is as uncertain as the absorption near the edge.", "Without the coupling, by the same functional and shift, absorption would reach 1 per μm at 3.84 eV, which is 0.80 eV above its band gap of 3.04 eV; the index at 589 nm would be 2.12; the Abbe number would be 19.4; a film's efficiency would be 0.5%.", "With an empty 5f shell, the real absorption can begin far under HSE06's gap. UO₃'s begins about 1 eV under it (Wei et al., Chem. Sci. 16, 6744, 2025), and uranyl salts absorb from 2.5 eV (Skrodzki et al., Sci. Rep. 8, 11629, 2018), though our HSE06 gives UO₂F₂ a gap of 5.0 eV. The shift exceeds the unshifted direct gap with the coupling, so the strength of the absorption near the edge is uncertain. r²SCAN misplaces the f levels of Np, so the transitions from or to them are unreliable.", "A weaker band lies below the main absorption, and the onset at 1 per μm may be either's."]}, "run_times": {"this_property": ["HSE06 single point with band energies (10 atoms, 5×5×5 k-mesh, bands at 4 k-points): 1.8 min on 16 vCPUs (Intel Xeon).", "r²SCAN+SOC single point with band energies (10 atoms, 75 k-points, with a search for the band edges over many further k-points): 59 s on 16 vCPUs (Intel Xeon).", "r²SCAN+SOC single point with independent-particle optics (10 atoms, 6×6×6 k-mesh, 24×24×24 k-mesh for the optics, 94 empty bands): 14 min on 32 vCPUs (AMD EPYC).", "r²SCAN single point with independent-particle optics (10 atoms, 6×6×6 k-mesh, 24×24×24 k-mesh for the optics, 47 empty bands): 4.2 min on 16 vCPUs (Intel Xeon).", "r²SCAN single point with independent-particle optics (10 atoms, 5×5×5 k-mesh, 47 empty bands, k·p interpolation between the k-points): 2.4 min on 4 vCPUs (Intel Xeon).", "Together these used 9.6 vCPU-hours."]}}